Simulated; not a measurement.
{"formula": "Sr2CaSbO6", "space_group": "P2_1/c", "property": "Mössbauer parameters", "of": {"nucleus": "121Sb"}, "method": {"name": "r²SCAN", "program": "dft", "known_error": "In our tests its isomer shifts missed 16 measured ones by 0.5 mm/s on average, and its quadrupole couplings missed 83 measured ones of various elements, three of them Sb's, by 10% in the median."}, "notes": ["The parameters are for atoms at rest. Velocities are for the γ ray of 37.13 keV. The coupling is eQVzz, for the ground level's tabulated quadrupole moment Q of −543 mb (Stone, IAEA, INDC(NDS)-0833, 2021).", "The hyperfine field rests on the calculated magnetic order, leaves out its orbital and dipolar parts, and isn't given as a value. At Sb in Pd₂MnSb it was 15% too large (Phys. Rev. C 13, OSTI 7362589).", "The isomer shift is against InSb, from the density at the nucleus by a straight line that is fitted to the measured shifts of 16 sites. In our tests that line put InSb itself at +0.47 mm/s, and not at zero. How well it ranks similar crystals hasn't been tested.", "Spin–orbit coupling is left out, which can move the gradients at and beside Sb. In our tests it moved some heavy elements' by next to nothing, and Bi's in Bi₂Se₃ by over half.", "The gradients are those of the magnetic state, whose order, uneven filling of the orbitals or slight distortion can give a site a gradient or an asymmetry that the structure's symmetry forbids.", "The remaining notes are on the crystal's structure and ground state.", "r²SCAN can give a metal moments that are too large, or that the real one lacks, and can choose the wrong order."], "caution": "The crystal's structure or ground state is in some doubt; see the notes after the results.", "values": {"sites": {"Sb": {"isomer_shift_mm_per_s": 8.43, "quadrupole_coupling_mm_per_s": 0.84, "Vzz_1e21_V_per_m2": -1.91, "asymmetry": 0.76, "Vzz_axis": "at 19° to its shortest bond (to O)", "contact_hyperfine_field_T": null}}}, "structure": {"cell": {"a": 5.819, "b": 5.956, "c": 10.132, "beta": 125.3}, "sites": [["Sr", "4e", 0.2603, 0.0445, 0.7474], ["Ca", "2a", 0, 0, 0], ["Sb", "2d", 0.5, 0, 0.5], ["O", "4e", 0.1824, 0.0303, 0.2693], ["O", "4e", 0.2696, 0.6934, 0.0407], ["O", "4e", 0.3607, 0.2321, 0.0503]], "relaxed_in": "r²SCAN", "starting_structure": "a calculated one from the Materials Project"}, "ground_state": {"method": "r²SCAN", "program": "dft", "energy_above_hull_meV_per_atom": 45, "magnetic_order": "ferromagnetic"}, "notes_on_the_results": {"notes": ["At Sb the calculation gives a contact hyperfine field of −9.4 T, counted as positive along the crystal's net spin moment.", "By Löwdin's projections, Sb's valence shell holds 0.93 s and 1.78 p electrons, of which the p orbital along the axis of Vzz holds 0.60 electrons, and the two across it 0.59 each on average. These counts move charge from anions to cations, so they compare only between sites with like neighbours, and to about 0.03 electron. In our tests an imbalance of under 0.2 electron followed the gradient poorly. In a few test crystals an s electron was worth about −19 mm/s of shift, and a p electron +1.", "The remaining notes are on the crystal's structure and ground state.", "The crystal's carriers and moments are those of holes in its anions' p bands. A functional without exact exchange spreads such holes too far, and so can a hybrid on the same symmetric structure. A real crystal would probably trap them, on single anions or in bonds between two, and not be a magnetic metal."]}, "run_times": {"this_property": ["r²SCAN single point with electric field gradients, 2 runs (20 atoms, spin-polarised): 65 s (300 k-points) and 91 s (640 k-points) on 16 vCPUs (AMD EPYC).", "r²SCAN single point (20 atoms, 300 k-points, spin-polarised): 84 s on 16 vCPUs (Intel Xeon).", "Together these used 64 vCPU-minutes."]}}